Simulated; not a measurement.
{"formula": "TaCrP4", "space_group": "Cm", "property": "plasma frequency and Fermi velocity", "method": {"name": "r²SCAN", "program": "The DFT code and BoltzTraP2 26.3.1", "known_error": "In our tests on 28 metals, its plasma frequencies missed the measured ones by 13% in the median and were mostly too high, most of all in the magnets Fe and FeSn, at 1.7 and 2.6 times the measured."}, "notes": ["BoltzTraP2 interpolated the bands from 884 irreducible k-points. The sums over the Fermi surface are at 300 K, without spin–orbit coupling, averaged over magnetic domains. The plasma frequency is Drude's, unscreened. All electrons are taken to have one mean free path λ, which isn't calculated. Correlations that make electrons heavier are left out.", "These are the figures of the magnetic order that is given, and can change much with that order.", "The remaining notes are on the crystal's structure and ground state.", "r²SCAN puts the magnetic metals Cr, Fe and Co too low in energy beside many of their compounds, so one that has been made can seem unstable, most of all where that element is among its competing phases.", "r²SCAN can give a metal moments that are too large, or that the real one lacks, and can choose the wrong order."], "caution": "Some of these results are doubtful; see the notes after them.", "values": {"plasma_frequency_eV": 1.34, "rms_fermi_velocity_1e5_m_per_s": 2.09, "resistivity_times_mean_free_path_1e-16_ohm_m2": 62.6, "lowest_plasma_frequency_eV": 1.22, "highest_plasma_frequency_eV": 1.54, "resistivity_times_mean_free_path_along_best_axis_1e-16_ohm_m2": 51.0, "resistivity_times_mean_free_path_along_worst_axis_1e-16_ohm_m2": 76.4}, "structure": {"cell": {"a": 8.54, "b": 3.241, "c": 7.303, "beta": 119.45}, "sites": [["Ta", "2a", 0, 0, 0], ["Cr", "2a", 0.3192, 0, 0.4042], ["P", "2a", 0.0097, 0, 0.6548], ["P", "2a", 0.2896, 0, 0.7139], ["P", "2a", 0.5634, 0, 0.3045], ["P", "2a", 0.7624, 0, 0.1138]], "relaxed_in": "r²SCAN", "starting_structure": "a calculated one from the Open Quantum Materials Database"}, "ground_state": {"method": "r²SCAN", "program": "dft", "energy_above_hull_meV_per_atom": 112, "magnetic_order": "antiferromagnetic"}, "notes_on_the_results": {"notes": ["The plasma frequency is 1.54 eV at 17° from [101], 1.24 along b and 1.22 at 7° from [10−1], with a root mean square of 1.34. On their own k-mesh, these sums have 0.23 states per eV and atom at the Fermi level.", "The resistivity times λ is 51.0 × 10⁻¹⁶ Ω m² along [101], 65.5 at 10° from [10−1] and 76.4 along b, with a harmonic mean of 62.6.", "In this method it has few carriers, whose number rests on a slight overlap of the bands, so these figures are only rough.", "The remaining notes are on the crystal's structure and ground state.", "In its magnetic order, a distortion shifts atoms by up to 0.07 Å, which is averaged out in the structure that is given."]}, "run_times": {"this_property": ["r²SCAN single point with band energies, 6 runs (24 atoms, 320 k-points, spin-polarised): from 78 s (bands at 123 k-points) to 4.1 min (bands at 320 k-points) on 16 vCPUs, summing to 18 min.", "BoltzTraP2, band interpolation and Boltzmann transport, 3 runs (24 atoms, 10 bands): from 5 s (123 irreducible k-points) to 6 s (884 irreducible k-points) on 4 vCPUs (AMD EPYC), summing to 16 s.", "Together these used 4.8 vCPU-hours."]}}